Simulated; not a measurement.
{"series": "on bare Cu(111): MCl₃ dissociates at its bond to Cl", "what_changes": "the central atom M", "about": "These values are gathered from the members' own records, and the series may have further members that aren't given here. A pair of members is compared in the methods that have both. The methods disagree on it if two put it in opposite orders, each by more than any stated margin, and it's otherwise too close to tell if one is within that margin. Signs are counted likewise. A percentage is null where the mean size is within the margin. Agreement between methods doesn't show that they're right.", "quantities": [{"quantity": "the largest rise on the whole way from the reactants to the products, any desorption included, in eV", "methods_and_checks": ["Plane-wave PAW DFT on slabs in the DFT code, with no zero-point terms. A learned potential proposed the structures, r²SCAN+rVV10 converged them, and any other method is a single point on those. This sort of step missed our check against measurements. Against 10 barriers from the gas to the dissociation of H₂, CH₄ and NH₃ on elemental metals, derived from experiments, r²SCAN+rVV10 was off by 0.34 eV on average (55% of their mean size), and too low in 9. Of 24 differences over 0.3 eV between those cases, r²SCAN+rVV10 had the right sign in 24, and was off by 0.26 eV (35%) on average. Most of the references are for a rigid face, where ours relaxes. That of H₂ on Ru is on the way in from the gas, where ours is a later saddle. No precursor was checked. RPBE has no dispersion term, so can put a state that dispersion binds, as it does a large adsorbed molecule, far too high. The methods' agreement is therefore also counted without it."], "members": [{"member": "Al (monomer)", "note": "Its own record lists a doubt. One of its bonds parts where no saddle was located, so its value may be too low.", "r²SCAN+rVV10": 0.18, "rev-vdW-DF2": 0.2, "RPBE": 0.21}, {"member": "B", "r²SCAN+rVV10": 0.16, "rev-vdW-DF2": 0.17, "RPBE": 1.03}], "agreement": {"margin": 0.03, "all methods but RPBE": {"on_each_member's_sign": {"agree": 2, "disagree": 0}, "on_each_pair's_order": {"agree": 0, "disagree": 0, "too_close_to_tell": 1}}, "all methods": {"on_each_member's_sign": {"agree": 2, "disagree": 0}, "on_each_pair's_order": {"agree": 0, "disagree": 0, "too_close_to_tell": 1}}, "rev-vdW-DF2 against r²SCAN+rVV10": {"on_each_member's_sign": {"agree": 2, "disagree": 0}, "on_each_pair's_order": {"agree": 0, "disagree": 0, "too_close_to_tell": 1}, "mean_difference": 0.015, "mean_absolute_difference_as_percent_of_the_mean_size": 8.8, "mean_absolute_difference_in_changes_between_members_as_percent_of_their_mean_size": null}, "RPBE against r²SCAN+rVV10": {"on_each_member's_sign": {"agree": 2, "disagree": 0}, "on_each_pair's_order": {"agree": 0, "disagree": 0, "too_close_to_tell": 1}, "mean_difference": 0.45, "mean_absolute_difference_as_percent_of_the_mean_size": 264.7, "mean_absolute_difference_in_changes_between_members_as_percent_of_their_mean_size": null}}}, {"quantity": "the adsorption energy, in eV", "methods_and_checks": ["Plane-wave PAW DFT on slabs in the DFT code, with no zero-point terms. A learned potential proposed the structures, r²SCAN+rVV10 converged them, and any other method is a single point on those. This sort of step missed our check against measurements. Against 10 barriers from the gas to the dissociation of H₂, CH₄ and NH₃ on elemental metals, derived from experiments, r²SCAN+rVV10 was off by 0.34 eV on average (55% of their mean size), and too low in 9. Of 24 differences over 0.3 eV between those cases, r²SCAN+rVV10 had the right sign in 24, and was off by 0.26 eV (35%) on average. Most of the references are for a rigid face, where ours relaxes. That of H₂ on Ru is on the way in from the gas, where ours is a later saddle. No precursor was checked. RPBE has no dispersion term, so can put a state that dispersion binds, as it does a large adsorbed molecule, far too high. The methods' agreement is therefore also counted without it."], "members": [{"member": "Al (monomer)", "note": "Its own record lists a doubt.", "r²SCAN+rVV10": -1.62, "rev-vdW-DF2": -1.23, "RPBE": -0.18}, {"member": "B", "r²SCAN+rVV10": -0.73, "rev-vdW-DF2": -0.34, "RPBE": 0.83}], "agreement": {"margin": 0.03, "all methods but RPBE": {"on_each_member's_sign": {"agree": 2, "disagree": 0}, "on_each_pair's_order": {"agree": 1, "disagree": 0}}, "all methods": {"on_each_member's_sign": {"agree": 1, "disagree": 1}, "on_each_pair's_order": {"agree": 1, "disagree": 0}}, "rev-vdW-DF2 against r²SCAN+rVV10": {"on_each_member's_sign": {"agree": 2, "disagree": 0}, "on_each_pair's_order": {"agree": 1, "disagree": 0}, "mean_difference": 0.39, "mean_absolute_difference_as_percent_of_the_mean_size": 33.2, "mean_absolute_difference_in_changes_between_members_as_percent_of_their_mean_size": 0.0}, "RPBE against r²SCAN+rVV10": {"on_each_member's_sign": {"agree": 1, "disagree": 1}, "on_each_pair's_order": {"agree": 1, "disagree": 0}, "mean_difference": 1.5, "mean_absolute_difference_as_percent_of_the_mean_size": 127.7, "mean_absolute_difference_in_changes_between_members_as_percent_of_their_mean_size": 13.5}}}, {"quantity": "the reaction energy, in eV", "methods_and_checks": ["Plane-wave PAW DFT on slabs in the DFT code, with no zero-point terms. A learned potential proposed the structures, r²SCAN+rVV10 converged them, and any other method is a single point on those. This sort of step missed our check against measurements. Against 10 barriers from the gas to the dissociation of H₂, CH₄ and NH₃ on elemental metals, derived from experiments, r²SCAN+rVV10 was off by 0.34 eV on average (55% of their mean size), and too low in 9. Of 24 differences over 0.3 eV between those cases, r²SCAN+rVV10 had the right sign in 24, and was off by 0.26 eV (35%) on average. Most of the references are for a rigid face, where ours relaxes. That of H₂ on Ru is on the way in from the gas, where ours is a later saddle. No precursor was checked. RPBE has no dispersion term, so can put a state that dispersion binds, as it does a large adsorbed molecule, far too high. The methods' agreement is therefore also counted without it."], "members": [{"member": "Al (monomer)", "note": "Its own record lists a doubt.", "r²SCAN+rVV10": -1.55, "rev-vdW-DF2": -1.1, "RPBE": 0.0}, {"member": "B", "r²SCAN+rVV10": -1.12, "rev-vdW-DF2": -0.62, "RPBE": 0.57}], "agreement": {"margin": 0.03, "all methods but RPBE": {"on_each_member's_sign": {"agree": 2, "disagree": 0}, "on_each_pair's_order": {"agree": 1, "disagree": 0}}, "all methods": {"on_each_member's_sign": {"agree": 0, "disagree": 1, "too_close_to_tell": 1}, "on_each_pair's_order": {"agree": 1, "disagree": 0}}, "rev-vdW-DF2 against r²SCAN+rVV10": {"on_each_member's_sign": {"agree": 2, "disagree": 0}, "on_each_pair's_order": {"agree": 1, "disagree": 0}, "mean_difference": 0.475, "mean_absolute_difference_as_percent_of_the_mean_size": 35.6, "mean_absolute_difference_in_changes_between_members_as_percent_of_their_mean_size": 11.6}, "RPBE against r²SCAN+rVV10": {"on_each_member's_sign": {"agree": 0, "disagree": 1, "too_close_to_tell": 1}, "on_each_pair's_order": {"agree": 1, "disagree": 0}, "mean_difference": 1.62, "mean_absolute_difference_as_percent_of_the_mean_size": 121.3, "mean_absolute_difference_in_changes_between_members_as_percent_of_their_mean_size": 32.6}}}]}